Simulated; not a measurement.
{"formula": "CaSbS2F", "space_group": "P4/nmm", "property": "vacancy", "of": {"defect": "Sb vacancy", "charge": 0}, "method": {"name": "r²SCAN+rVV10 supercell, relaxed in a fixed cell", "program": "dft", "known_error": "In 25 pure metals the vacancy's energy was 0.3 eV from the measured one on average and up to 1.1 eV off, and five vacancies other than O's in compounds with a gap were 0.2 to 1.1 eV too low; no alloy or metallic compound was checked, and of magnetic compounds only two oxides, whose O vacancies were 0.3 and 0.9 eV too high."}, "notes": ["Only the neutral defect was calculated, though in a crystal with a gap a charged one may cost less.", "The values leave out spin–orbit coupling."], "caution": "The crystal's structure or ground state is in some doubt; see the notes after the results.", "structure": {"origin_choice": 2, "cell": {"a": 3.861, "c": 13.556}, "sites": [["Ca", "2c", 0.25, 0.25, 0.0981], ["Sb", "2c", 0.25, 0.25, 0.6381], ["S", "2c", 0.25, 0.25, 0.3815], ["S", "2c", 0.25, 0.25, 0.8147], ["F", "2a", 0.75, 0.25, 0]], "relaxed_in": "r²SCAN+rVV10", "starting_structure": "a calculated one, made by putting other elements into a structure from the Materials Project or the Crystallography Open Database and relaxing it with the learned potential PET-OMat"}, "values": {"formation_energy_with_its_atom_put_in_its_element_eV": null, "element_as": null, "change_of_net_moment_muB": null}, "ground_state": {"method": "r²SCAN+rVV10", "program": "dft", "energy_above_hull_meV_per_atom": 4, "magnetic_order": "none"}, "notes_on_the_results": {"notes": ["Its energy isn't settled. Of the 57 atoms over 5.2 Å away, it moves 5 by more than the 0.5 Å that is allowed. The largest such move is S's 0.55 Å, so the supercell may be too small for it, or the crystal unstable. The crystal itself has a lower form, into which the defect lets it relax. With the atom put back, the supercell of 80 atoms relaxes to 11 meV per atom under the crystal, or 0.87 eV in all. There S has moved furthest, by 0.52 Å, and to within 0.1 Å the space group is P-4. In a supercell of 80 atoms that repeats every 10.9 Å, the calculation gave 1.45 eV for the vacancy, against rhombohedral Sb (space group R-3m). That is after 0.30 eV was taken off, by an estimate, for electrons or holes that crowd the bands. The vacancy is set against the supercell relaxed without it, which lies 0.87 eV under the undistorted crystal. The cell's net moment changed by 0.48 μB. A lone vacancy's energy in this crystal may be very different, so nothing here counts as a value. A learned potential (PET-OMat) gave DFT its first guess. Four further starting structures for DFT had a new bond between two of the vacancy's anions, or one anion moved into the empty site. One of the second kind gave the lowest form. Its lead over the other forms may include the crystal's own gain.", "The remaining notes are on the crystal's structure and ground state.", "In r²SCAN+rVV10, a gap as narrow as this crystal's is often half the real one, or less."]}, "run_times": {"this_property": ["The learned potential PET-OMat, relaxations of a supercell with a vacancy (79 atoms, 1 defect position): 79 s on 16 vCPUs (AMD EPYC).", "r²SCAN+rVV10 relaxation in a fixed cell, 10 runs (8 k-points): from 41 s (79 atoms, 5 steps) to 3.6 min (79 atoms, 24 steps) on 16 vCPUs (AMD EPYC), summing to 18 min.", "r²SCAN+rVV10 single point, 14 runs: from 43 s (79 atoms, 8 k-points, spin-polarised) to 4.6 min (79 atoms, 36 k-points, spin-polarised) on 16 vCPUs (AMD EPYC), summing to 20 min.", "r²SCAN+rVV10 single point (10 atoms, 288 k-points): 13 s on 4 vCPUs (AMD EPYC).", "Together these used 11 vCPU-hours.", "Its runs, timed or not, include those on the perfect crystal, but not any shared ones behind its element's energy."]}}